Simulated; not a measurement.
{"formula": "CaYCu4Si4", "space_group": "P4/mmm", "property": "surface energy and work function", "of": {"face": "(1 0 0)", "terminations": ["CaCu2Si2, with YCu2Si2 at 1.99 Å beneath it as cut", "YCu2Si2, with CaCu2Si2 at 1.99 Å beneath it as cut"]}, "method": {"name": "r²SCAN on a slab", "program": "dft", "known_error": "In our r²SCAN tests, work functions were 0.2 eV too low on average and up to 0.7 (37 faces of 16 crystals), and five elements' mean surface energies within 21% of measurement; compounds' are untested."}, "notes": ["The surface stress is rough: in our test on one face of a metal, it went from 0.8 to 1.9 N/m with the mesh and the thickness.", "The cut breaks 10.1 Ca–Si (3.06 Å), 10.1 Cu–Cu (2.82 Å), 10.1 Cu–Si (2.38 Å), 10.1 Y–Si (3.05 Å), 5.1 Ca–Cu (3.19 Å) and 5.1 Y–Cu (3.17 Å) bonds per nm², for the two new faces together.", "The slab's two sides differ, so its energy and stress are their means, and any pair of numbers is in the order of the terminations.", "The slab is bare and stoichiometric. A learned potential (PET-OMat) chose its cut and starting positions, from which r²SCAN relaxed it, with its middle held. A reconstruction may have been missed, and no other thickness was tried."], "structure": {"cell": {"a": 3.989, "c": 9.918}, "sites": [["Ca", "1a", 0, 0, 0], ["Y", "1d", 0.5, 0.5, 0.5], ["Cu", "4i", 0, 0.5, 0.251], ["Si", "2g", 0, 0, 0.3819], ["Si", "2h", 0.5, 0.5, 0.1196]], "relaxed_in": "r²SCAN", "starting_structure": "a calculated one, made by putting other elements into a structure from the Materials Project or the Crystallography Open Database and relaxing it with the learned potential PET-OMat", "slab": {"atoms": 30, "thickness_A": 12.0, "surface_cell": {"a": 3.99, "b": 9.92, "gamma": 90.0}}}, "values": {"mean_surface_energy_J_per_m2": 1.56, "work_function_eV": [4.11, 4.3], "mean_tensile_surface_stress_averaged_over_directions_N_per_m": 1.5, "outer_atoms_move_out_from_slab_middle_A": [{"Ca": 0.01, "Cu": -0.18, "Si": 0.12}, {"Y": -0.17, "Cu": -0.14, "Si": 0.16}]}, "ground_state": {"method": "r²SCAN", "program": "dft", "energy_above_hull_meV_per_atom": 0, "magnetic_order": "none"}, "run_times": {"this_property": ["The learned potential PET-OMat, first guess at the structure, which DFT may not use (10 atoms): 10 s on 4 vCPUs (AMD EPYC).", "The learned potential PET-OMat, screening and relaxations of candidate slabs, 3 runs (at most 112 atoms): from 26 s (1 face) to 3.3 min (13 faces) on 16 vCPUs (Intel Xeon), summing to 4.4 min.", "r²SCAN relaxation in a fixed cell, 4 runs (cell with vacuum): from 28 s (40 atoms, 50 k-points, 4 steps) to 75 s (30 atoms, 40 k-points, 4 steps) on 16 vCPUs, summing to 3.1 min.", "r²SCAN single point, 8 runs: from 7 s (10 atoms, 1,372 k-points) to 1.8 min (50 atoms, 56 k-points, cell with vacuum) on 16 vCPUs, summing to 4.2 min.", "Together these used 3.1 vCPU-hours.", "These runs were for 4 cuts of its faces together."]}}